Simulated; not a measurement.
{"formula": "RuAsP", "space_group": "Pmn2_1", "property": "Pockels effect", "method": {"name": "r²SCAN perturbation theory for χ⁽²⁾, the Raman tensors, the Born charges and the vibrations at Γ, in a clamped cell at 0 K and at low optical frequency", "program": "The DFT code, with our own scripts for combining those by Veithen, Gonze and Ghosez's formula", "known_error": "In our tests on three crystals whose gaps in r²SCAN are under 1.5 eV, CdSe's r was 0.9 times the measured one, GaAs's 1.4 times, and CuCl's had the wrong sign."}, "notes": ["r is in Voigt's notation, with x, y and z along a, b and c. Symmetry gives the entries that aren't listed, and all change sign in the inverted crystal.", "Each largest value is over all polarisations of the light and directions of the field. The field's sense, which isn't given, is the one that makes r positive, and its parts' signs follow that.", "A field E changes the refractive index n by −n³rE/2."], "structure": {"cell": {"a": 2.947, "b": 5.284, "c": 6.049}, "sites": [["Ru", "2a", 0, 0.2332, 0], ["As", "2a", 0, 0.4119, 0.3769], ["P", "2a", 0, 0.0772, 0.6367]], "relaxed_in": "r²SCAN", "starting_structure": "a calculated one from the Open Quantum Materials Database"}, "values": {"largest_r_pm_per_V": 0.98, "largest_n3r_pm_per_V": 88.2, "largest_n3r_over_the_permittivity_along_the_field_pm_per_V": 3.17, "of_the_largest_r": {"light_polarised": "at θ = 37° from z and φ = 0° from x", "field": "at θ = 25° from z and φ = 0° from x", "electrons_part_pm_per_V": 0.75, "ions_part_pm_per_V": 0.22, "clamped_permittivity_along_the_field": 29.0, "vibrations_that_give_most": [{"frequency_cm-1": 226, "part_pm_per_V": 0.3, "kinetic_energy": "64% on Ru and 35% on As"}, {"frequency_cm-1": 282, "part_pm_per_V": -0.18, "kinetic_energy": "78% on P and 22% on Ru"}, {"frequency_cm-1": 176, "part_pm_per_V": 0.14, "kinetic_energy": "64% on As and 29% on Ru"}]}, "of_the_largest_n3r": {"light_polarised": "along c", "field": "along c", "refractive_index": 4.562, "r_pm_per_V": 0.93, "electrons_part_pm_per_V": 0.57, "ions_part_pm_per_V": 0.36, "vibrations_that_give_most": [{"frequency_cm-1": 226, "part_pm_per_V": 0.16, "kinetic_energy": "64% on Ru and 35% on As"}, {"frequency_cm-1": 367, "part_pm_per_V": 0.13, "kinetic_energy": "85% on P and 12% on As"}]}, "r_pm_per_V": {"r33": -0.93, "r13": -0.82, "r23": -0.65, "r51": -0.42, "r42": -0.18}, "electrons_parts_pm_per_V": {"r33": -0.57, "r13": -0.66, "r23": -0.16, "r51": -0.51, "r42": -0.15}, "ions_parts_pm_per_V": {"r33": -0.36, "r13": -0.16, "r23": -0.48, "r51": 0.09, "r42": -0.03}, "refractive_indices_for_light_polarised": {"along a": 4.02, "along b": 4.374, "along c": 4.562}}, "ground_state": {"method": "r²SCAN", "program": "dft", "energy_above_hull_meV_per_atom": 6, "magnetic_order": "none"}, "notes_on_the_results": {"notes": ["The electrons' response keeps r²SCAN's own gap, which is about 0.7 eV on its k-mesh, though a mesh can miss the band edges. The cell is clamped, as above its acoustic resonances, so the part that a piezoelectric strain adds is left out.", "The ratio of n³r to the clamped permittivity along the field is largest for about the same light and field as n³r. That permittivity is 27.9.", "The remaining notes are on the crystal's structure and ground state.", "At its size, the gap in r²SCAN is typically 20 to 40% too narrow, by our tests, and can be under half the real one."]}, "run_times": {"this_property": ["r²SCAN DFPT Raman tensors and χ⁽²⁾ with their ground state (6 atoms, 160 k-points, 840-point k-mesh for the density and further k-points of its own for the field's response): 3.5 min on 16 vCPUs (AMD EPYC).", "r²SCAN DFPT Γ-point phonons, permittivity and Born charges with their ground state (6 atoms, 270 k-points, further k-points of its own for the field's response): 35 s on 16 vCPUs (AMD EPYC).", "Together these used 66 vCPU-minutes."]}}